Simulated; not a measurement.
{"formula": "BiIn3Te2", "space_group": "I4/mmm", "property": "phonon-limited electrical resistivity", "method": {"name": "Harmonic phonons and their coupling to the electrons by linear response in r²SCAN, without spin–orbit coupling, and then the Boltzmann equation, whose result our own script scales to the converged plasma energy", "program": "dft", "known_error": "In our tests it gave 0.35 to 1.6 times the measured resistivities of 37 compounds, and typically 0.85 times."}, "notes": ["The mesh of phonons stands for a supercell 13 Å wide. The electrons' smearing of 0.4 eV, with which the phonons were calculated, can hide a weak charge-density wave. For the sums over the Fermi surface, the phonons and their coupling were interpolated onto a much denser mesh.", "The resistivity that is given without an axis is the inverse of the conductivity's mean over directions, the mean free path is a mean too, and the plasma energy a root mean square.", "Spin–orbit coupling is left out, which may matter with Bi.", "In our tests on 20 superconductors, λ in r²SCAN was typically 1.5 times the value inferred from experiment."], "caution": "Some of these results are doubtful; see the notes after them.", "values": {"resistivity_300K_microohm_cm": 24, "resistivity_by_axis_300K_microohm_cm": {"a": 21, "c": 35}, "resistivity_rise_300K_percent_per_K": 0.34, "resistivity_77K_microohm_cm": 5.4, "resistivity_of_8nm_wire_along_best_of_three_axes_300K_microohm_cm": 36, "current_weighted_mean_free_path_300K_nm": 7.6, "drude_lifetime_300K_fs": 6.3, "electronic_thermal_conductivity_by_wiedemann_franz_300K_W_per_m_K": 30, "plasma_energy_eV": 5.7, "plasma_energy_by_axis_eV": {"a": 6.2, "c": 4.4}, "root_mean_square_fermi_speed_1e6_m_per_s": 1.05, "states_of_both_spins_at_fermi_level_per_eV_per_atom": 0.34, "electron_phonon_coupling_lambda": 0.61, "transport_electron_phonon_coupling": 0.66, "phonon_energy_below_which_half_of_the_transport_coupling_lies_meV": 9.0, "phonon_energy_below_which_half_of_the_resistivity_at_77K_lies_meV": 8.2}, "structure": {"cell": {"a": 4.398, "c": 18.487}, "sites": [["Bi", "2a", 0, 0, 0], ["In", "2b", 0, 0, 0.5], ["In", "4e", 0, 0, 0.1661], ["Te", "4e", 0, 0, 0.3294]], "relaxed_in": "r²SCAN+rVV10", "starting_structure": "a calculated one from the Alexandria database"}, "ground_state": {"method": "r²SCAN+rVV10", "program": "dft", "energy_above_hull_meV_per_atom": 30, "magnetic_order": "none"}, "notes_on_the_results": {"notes": ["The values aren't for the structure given, but for the one to which it relaxes again in r²SCAN without dispersion forces, where its volume is 2.0% larger.", "In μΩ cm, the resistivity is 1207 times the transport coupling, λ_tr, over the square of the plasma energy in eV, times 0.99 for how fully 300 K excites the phonons, and times 0.99 for the rest: the current favours the states that scatter least, and the bands change within kT of the Fermi level. The rise with temperature and the value at 77 K are by Ziman's formula, which at 77 K lay 10 to 80% above the full Boltzmann equation in our tests.", "The wire is a square one along a, the best of three directions at right angles, whose walls scatter every electron diffusely. Wires in other directions may differ: in our two tests on cubic metals, they gave up to 7% more in NiAl, and about twice as much in ReO₃.", "The mean free path isn't scaled to the converged plasma energy, and its convergence with the mesh for the Fermi surface wasn't checked. With an eighth of the points on the mesh for the Fermi surface, the resistivity comes out 4% lower, and changes by up to 5% along single directions, and the wire's differs by 3%. The full mesh's density of states is within 3% of the converged one. The phonons' own mesh wasn't refined. The phonons were calculated directly at none of the wavevectors that would double the primitive cell, so an instability there could be missed."]}, "run_times": {"this_property": ["r²SCAN single point, 2 runs (6 atoms): 5 s (64 k-points) and 13 s (512 k-points) on 4 vCPUs (AMD EPYC).", "r²SCAN relaxation (6 atoms, 243 k-points, 4 steps): 8 s on 4 vCPUs (Intel Xeon 6975P-C).", "r²SCAN relaxation (6 atoms, 512 k-points, 4 steps): 10 s on 16 vCPUs (Intel Xeon).", "r²SCAN DFPT electron–phonon coupling with its ground state, Boltzmann resistivity and Eliashberg equations (6 atoms, 243 k-points, 9-point q-mesh, 1,944-point fine k- and q-mesh): 13 min on 60 vCPUs (Intel Xeon).", "Together these used 13 vCPU-hours."]}}